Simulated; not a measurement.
{"formula": "Ca5Ga6O14", "space_group": "Cmc2_1", "property": "point defect", "of": {"defect": "N on O's site", "site": ["O", "8b", 0.1253, 0.1245, 0.3794]}, "method": {"name": "HSE06 supercell at one k-point, with the atoms held where r²SCAN left them after a search in PBEsol, and corrected for its size, with a higher spin's energy counted from its closed shell's by a second code", "program": "VASP 6.6.1, with our DFT code for the band gap and the permittivities, our DFT code for the energy of a higher spin against its closed shell, and pydefect 0.10.1 for the correction", "known_error": "Only two deep acceptors' levels were checked, which were 0.06 and 0.13 eV deeper than measured. None of those checks against measurement had a state whose energy was counted from its closed shell's by a second code, as one is here."}, "notes": ["The remaining notes are on the crystal's structure and ground state.", "The gap in r²SCAN is typically 20 to 30% too narrow, by our tests."], "caution": "Some of these results are doubtful; see the notes after them.", "values": {"host_band_gap_eV": 4.91, "stable_charges": null, "transition_levels": [{"charges": "+3/+2", "above_valence_band_eV": null, "below_conduction_band_eV": null}, {"charges": "+2/0", "above_valence_band_eV": null, "below_conduction_band_eV": null}, {"charges": "0/-1", "above_valence_band_eV": 2.62, "below_conduction_band_eV": 2.29}]}, "structure": {"cell": {"a": 11.49, "b": 11.269, "c": 10.473}, "sites": [["Ca", "4a", 0, 0.0268, 0], ["Ca", "8b", 0.1427, 0.316, 0.0452], ["Ca", "8b", 0.1586, 0.3999, 0.4974], ["Ga", "4a", 0, 0.1997, 0.3049], ["Ga", "4a", 0, 0.4997, 0.2799], ["Ga", "8b", 0.1437, 0.1453, 0.7371], ["Ga", "8b", 0.244, 0.097, 0.2687], ["O", "4a", 0, 0.1129, 0.6723], ["O", "4a", 0, 0.2005, 0.1314], ["O", "4a", 0, 0.3534, 0.3672], ["O", "4a", 0, 0.4884, 0.1082], ["O", "8b", 0.1253, 0.1245, 0.3794], ["O", "8b", 0.1263, 0.4342, 0.8665], ["O", "8b", 0.1608, 0.1494, 0.9096], ["O", "8b", 0.2138, 0.2781, 0.6626], ["O", "8b", 0.2346, 0.028, 0.654]], "relaxed_in": "r²SCAN", "starting_structure": "a calculated one from the Materials Project"}, "ground_state": {"method": "r²SCAN", "program": "our DFT code", "energy_above_hull_meV_per_atom": 2, "magnetic_order": "none"}, "notes_on_the_results": {"notes": ["Charges from +3 to −1 were calculated, in a supercell of 100 atoms whose images lie 11.3 Å apart. There, at one mean-value k-point, away from Γ, VASP relaxed 18 defect structures with PBEsol, and then, with r²SCAN, the best at each charge that the defect held. A relaxation stops, often at its first step in the second functional, once it is predicted to gain under 4 meV more in the first or 8 meV in the second, and that gain is counted. One that runs out of steps may have up to 50 meV left. The size correction (after Kumagai and Oba) uses a static permittivity of 7.8 to 11.8 by axis. Of three sites it is on the one that is lowest at a charge of −1, by 0.23 and 0.82 eV in PBEsol. Its other charges were started only there, and on another site its levels may differ. Of the nine sites that O has, only three were calculated.", "VASP then ran HSE06 on five of the defect's structures and on the perfect cell, with the atoms held. Those are the states that were stable in r²SCAN or might become so, and the hybrid hasn't tested any other charge. The valence-band top is the perfect cell's highest level, moved by r²SCAN's step from its k-point to the true top, and the gap of 4.9 eV is HSE06's by our DFT code.", "At a charge of +1 it was run only without spin, between two states that have spin. So a lower state there may have been missed, and the level that skips it isn't settled.", "The level (+2/0) isn't settled, and came out 1.85 eV above the valence-band top and 3.06 eV below the conduction-band bottom. It takes more than one electron at once, but there the charge +1 lies 0.05 eV higher, so near that a negative U isn't shown. (0/−1) lies 2.62 eV above the valence-band top and 2.29 eV below the conduction-band bottom.", "At a charge of −1, it has 2 Ga at 1.85 Å and 1 Ca at 2.62 Å, where O had 2 Ga at 1.82 to 1.84 Å and 1 Ca at 2.56 Å, and lies 0.3 Å off the site. At a charge of 0, with one unpaired electron and 85% of the atoms' spin on one N, it has 2 Ga at 1.88 to 1.92 Å and 1 Ca at 2.78 Å, where O had 2 Ga at 1.82 to 1.84 Å and 1 Ca at 2.56 Å (of which 1 Ca is now 3.09 Å away), and lies 0.5 Å off the site. At a charge of +2, with one unpaired electron and 96% of the atoms' spin on one N and one O, it has 1 O at 1.35 Å and 2 Ga at 1.89 to 1.95 Å, where O had 2 Ga at 1.82 to 1.84 Å and 1 Ca at 2.56 Å (of which 1 Ca is now 3.00 Å away), and lies 0.5 Å off the site, and one O atom has moved 1.6 Å towards the defect's site. At a charge of +3, with two unpaired electrons and 83% of the atoms' spin on one N and one O, it has 1 O at 1.26 Å and 1 Ga at 2.01 Å, where O had 2 Ga at 1.82 to 1.84 Å and 1 Ca at 2.56 Å (of which 1 Ca is now 3.09 Å away and 1 Ga is now 2.10 Å away), and lies 0.4 Å off the site, and one O atom has moved 1.7 Å towards the defect's site.", "Where a closed shell's last filled and first empty orbitals lay close in energy and were at least partly localised, our DFT code relaxed it in r²SCAN both without spin and as a triplet. For the charge of +3, where they lay 0.83 eV apart, the triplet was then relaxed in VASP too, and there it lies 0.06 eV lower than the closed shell, and so takes its place. So the spin at +3 is unsure in r²SCAN. Our DFT code then ran HSE06 on both spins, each held at its own structure in r²SCAN. The higher spin's energy is VASP's for the closed shell plus our DFT code's difference, and its atoms' spins are our DFT code's, by Hirshfeld's partition. In HSE06 the triplet at +3 is 0.07 eV lower than the closed shell, and takes its place. That is too near for HSE06 to settle the spin. No state with opposed spins and no net moment was sought.", "At a charge of +3, HSE06 leaves a force of 1.7 eV/Å, net of any in the perfect cell, on an atom, so that state might gain up to some tenths of an eV by relaxing.", "Each charge's spin was chosen in PBEsol, unless a triplet was run as above, and at a k-point that splits degenerate levels, so a higher one may be the true one. Only the nearest neighbours are listed, so longer bonds may be left out.", "In the study in r²SCAN, the last hole at a charge of +3 is bound hardly more deeply, if at all, than one that traps itself in the perfect crystal, which gains 1.09 eV with its self-interaction avoided. So it may belong or pass to the host, and that charge may not be stable. HSE06 often makes so wide a gap too narrow, by a few tenths of an eV or, in the widest, by over 2 eV, so levels may lie further from one edge or both than is given, and one just inside the true gap may be missed.", "With two or more holes, this defect may have a lower structure than the search found, since the atoms around it can then bond or move in more ways than were tried. So the values that this is likeliest to change aren't given, and the others are for the structures that were found."]}, "run_times": {"this_property": ["Our DFT code, r²SCAN single point (50 atoms, 16 k-points): 30 s on 4 vCPUs (AMD EPYC).", "Our DFT code, HSE06 single point with band energies (50 atoms, 8 k-points, bands at 1 k-point): 5.7 min on 16 vCPUs (AMD EPYC).", "Our DFT code, r²SCAN single point with band energies (50 atoms, 32 k-points, bands at 4 k-points): 14 s on 16 vCPUs (AMD EPYC).", "Our DFT code, r²SCAN DFPT Γ-point phonons, permittivity and Born charges with their ground state (50 atoms, 16 k-points, further k-points of its own for the field's response): 5.0 min on 16 vCPUs (AMD EPYC).", "pydefect, finite-size charge corrections, 27 runs: 2 to 4 s each on 4 vCPUs, summing to 64 s.", "Our DFT code, r²SCAN relaxation of a supercell's atoms, to compare its spins, 2 runs (100 atoms, 1 k-point): 2.5 min (3 steps) and 7.1 min (spin-polarised, 7 steps) on 4 vCPUs (Intel Xeon).", "Our DFT code, HSE06 single point of a supercell, to compare its spins, 2 runs (100 atoms, 1 k-point): 5.2 min and 9.8 min (spin-polarised) on 4 vCPUs (Intel Xeon).", "Its runs, timed or not, include those on the perfect crystal, and the semilocal search for the defect's structures."]}}